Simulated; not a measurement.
{"formula": "Cr3Ir", "space_group": "Pm-3n", "property": "relaxed structure and ground state", "method": {"name": "vdW-DF3-opt2", "program": "VASP 6.6.1", "in_general": "The crystal is relaxed with density functional theory in VASP, a plane-wave PAW code, using vdW-DF3-opt2, a nonlocal van der Waals functional, with spin. DFT starts from a learned potential's guess (PET-MAD or PET-OMat) where that lies near the starting structure, and from the starting structure too where the guess goes far. A few collinear magnetic orders are tried wherever a moment survives, and the relaxation keeps the starting symmetry unless such an order lowers it. All this is at 0 K, for perfectly ordered crystals, without zero-point energy, spin–orbit coupling or a Hubbard U. VASP gives the energies, forces and stresses, and our own optimiser moves the atoms and the cell, with the stress corrected for the finite cutoff.", "caveats": ["This functional's exchange is a GGA's, which makes a magnetic insulator's gap far too narrow, or closes it. In our test rev-vdW-DF2 gave NiCl₂ 1.0 eV, where HSE06 gave 4.2."]}, "notes": ["This functional's exchange is a GGA's, which makes a magnetic insulator's gap far too narrow, or closes it. In our test rev-vdW-DF2 gave NiCl₂ 1.0 eV, where HSE06 gave 4.2."], "values": {"volume_Å3_per_atom": 12.39, "density_g_per_cm3": 11.67, "formation_energy_eV_per_atom": -0.063, "band_gap_eV": 0.0, "magnetic_order": "antiferromagnetic", "net_spin_moment_μB_per_formula_unit": 0.0, "largest_atomic_spin_moment_μB": 0.76}, "structure": {"cell": {"a": 4.628}, "sites": [["Cr", "6c", 0.25, 0, 0.5], ["Ir", "2a", 0, 0, 0]], "relaxed_in": "vdW-DF3-opt2", "starting_structure": "a measured one from the Crystallography Open Database", "before_relaxation": {"space_group": "Pm-3n", "cell": {"a": 4.685}, "sites": [["Cr", "6c", 0.25, 0, 0.5], ["Ir", "2a", 0, 0, 0]]}}, "measured": ["Measured at an unlisted temperature: a = 4.685 Å (Flükiger et al., Journal of Physics and Chemistry of Solids 32, 459, 1971; COD 1524369). The relaxed volume is 3.6% smaller."], "notes_on_the_results": {"notes": ["Relaxed Cr₃Ir: space group Pm-3n, 8 atoms in the primitive cell, 12.39 Å³ per atom, 11.67 g/cm³", "Neighbours: Cr has 10 Cr (2 at 2.31 and 8 at 2.83 Å) and 4 Ir at 2.59 Å. Ir has 12 Cr at 2.59 Å [icosahedron].", "Formation energy: −0.063 eV per atom, from antiferromagnetic bcc Cr (space group Im-3m) and fcc Ir (space group Fm-3m).", "Magnetism: undecided, since the lowest states are too close to rank with confidence. The results here are for one of them, which is antiferromagnetic, with no net moment. Spins are opposed in all of the Cr–Cr pairs at 2.31 Å and in half at 2.83 Å. The spins form alternating (111) layers, 1.3 Å apart. The moments within atomic spheres, whose radii are about 0.4 of each atom's shortest bond and so grow with it, are Cr ±0.76 μB. DFT often gives a metal weak moments that the real one lacks, so these may not be real.", "This is the lowest state found from 18 collinear starts. On the structure relaxed from parallel spins, rougher runs with fewer k-points give the states these energies in meV per Cr, by the share of Cr–Cr pairs that are opposed: this order (all at 2.31 Å, half at 2.83 Å and none at 4.61 Å), 0.0; no moments, 0; all at 2.31 Å and 2/3 at 4.61 Å (0.4 μB on only 1/3 of the Cr), +0.5. With each relaxed and with the full k-points, this state lies 3.0 meV per Cr below the state without moments.", "This order strains the crystal by up to 0.5%, which is averaged out in the structure above.", "Band gap (vdW-DF3-opt2): none, so it is a metal. The density of states at the Fermi level, averaged over about 0.1 eV, is 1.25 per eV per atom."]}, "run_times": {"this_calculation": ["VASP, vdW-DF3-opt2 single point, 15 runs (8 atoms): from 31 s (256 k-points, light settings) to 7.5 min (500 k-points, spin-polarised) on 16 vCPUs (AMD EPYC), summing to 36 min.", "VASP, vdW-DF3-opt2 single point, 7 runs (16 atoms, 128 k-points, spin-polarised, light settings): 3.7 to 26 min each on 32 vCPUs, summing to 66 min.", "The learned potential PET-OMat, finite-difference Hessian to precondition DFT's relaxation, 7 runs (8 atoms): 6 to 8 s each on 4 vCPUs (Intel Xeon), summing to 53 s.", "VASP, vdW-DF3-opt2 relaxation, 7 runs (8 atoms): from 98 s (256 k-points, 3 steps) to 14 min (256 k-points, spin-polarised, 5 steps) on 16 vCPUs (AMD EPYC), summing to 56 min.", "VASP, vdW-DF3-opt2 single point with band energies, 2 runs (8 atoms, 500 k-points, bands at 125 k-points, spin-polarised): 7.3 to 9.2 min each on 16 vCPUs (AMD EPYC).", "Together these used 64 vCPU-hours."]}}